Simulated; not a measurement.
{"formula": "CaHfTi2O7", "space_group": "P-1", "property": "point defect", "of": {"defect": "Pm on Ca's site", "site": ["Ca", "2i", 0.2527, 0.4995, 0.4998]}, "method": {"name": "r²SCAN supercell at one k-point, searched from several starting structures in PBEsol, corrected for its size, and set against HSE06's band edges, with the 4f electrons of Pm held in the core, as many as Pm³⁺ has", "program": "VASP 6.6.1, with our DFT code for the band edges and the permittivity, and pydefect 0.10.1 for the correction", "known_error": "This sort of defect wasn't checked systematically, but donors' levels deeper than 0.1 eV were 0.4 eV from measured ones on average, and anion vacancies' 0.6 eV; any level at which the 4f shell of Pm gains or loses an electron is missing, and so is any charge that needs one; formation energies were 0.5 eV off for Schottky and Frenkel pairs, nearly all in halides, and a like calculation of neutral oxygen vacancies was 0.8 eV off."}, "notes": ["Charges from +1 to −1 were calculated, in a supercell of 132 atoms whose images lie 12.4 Å apart. There, at one mean-value k-point, away from Γ, VASP relaxed eleven defect structures with PBEsol, and then, with r²SCAN, the best at each charge that the defect held. A relaxation stops, often at its first step in the second functional, once it is predicted to gain under 4 meV more in the first or 8 meV in the second, and that gain is counted. One that runs out of steps may have up to 50 meV left. The size correction (after Kumagai and Oba) uses a static permittivity of 37 to 56 by axis. Of two sites it is on the one that is lowest at a charge of +1, by 0.05 eV in PBEsol. Its other charges were started only there, and on another site its levels may differ.", "Only the nearest neighbours are listed, so longer bonds may be left out. In such a compound of Ti, HSE06's gap may be too wide as well as too narrow, and the levels' depths err with it. The edges' error also passes into the formation energies of charged states, and of those with a shallow or localised carrier.", "The remaining notes are on the crystal's structure and ground state.", "In a wide-gap oxide of Ti, V, Nb, Ta, Mo or W, the gap in r²SCAN is typically 0 to 15% below the measured edge of absorption, by our tests."], "caution": "Some of these results are doubtful; see the notes after them.", "structure": {"cell": {"a": 7.188, "b": 7.216, "c": 11.335, "alpha": 81.03, "beta": 80.87, "gamma": 60.64}, "sites": [["Ca", "2i", 0.0002, 0.2451, 0.0095], ["Ca", "2i", 0.2527, 0.4995, 0.4998], ["Hf", "2i", 0.2544, 0.9989, 0.4756], ["Hf", "2i", 0.4993, 0.7551, 0.9739], ["Ti", "2i", 0.0838, 0.4774, 0.2531], ["Ti", "2i", 0.1272, 0.8768, 0.2454], ["Ti", "2i", 0.3589, 0.6341, 0.7475], ["Ti", "2i", 0.374, 0.1287, 0.7515], ["O", "2i", 0.0381, 0.882, 0.4178], ["O", "2i", 0.0666, 0.2226, 0.7858], ["O", "2i", 0.0775, 0.838, 0.7825], ["O", "2i", 0.1111, 0.3256, 0.4015], ["O", "2i", 0.1655, 0.3927, 0.1032], ["O", "2i", 0.2111, 0.8764, 0.0706], ["O", "2i", 0.2444, 0.4458, 0.7219], ["O", "2i", 0.2991, 0.5553, 0.2784], ["O", "2i", 0.3397, 0.9248, 0.2933], ["O", "2i", 0.3774, 0.1166, 0.5823], ["O", "2i", 0.3798, 0.705, 0.5734], ["O", "2i", 0.3808, 0.1247, 0.9207], ["O", "2i", 0.3841, 0.5344, 0.9163], ["O", "2i", 0.4438, 0.8353, 0.792]], "relaxed_in": "r²SCAN", "starting_structure": "a guess, made by putting other elements into another crystal's structure, and relaxing or resizing it with learned potentials"}, "values": {"host_band_gap_eV": 4.63, "stable_charges": [1], "further_charges_may_be_stable": true, "transition_levels": [], "formation_energy_with_fermi_level_at_valence_band_top_eV": {"+1": -4.01}, "formation_energy_with_fermi_level_in_mid_gap_eV": -1.7, "growth_for_these_energies": {"favours_the_defect": "most", "chemical_potentials_from_elements_at_0_K_eV": {"Pm": -3.51, "Ca": -2.99}, "in_equilibrium_with": ["solid HfO₂ from the Materials Project", "solid Ti₄O₇ from the Materials Project", "solid Pm₃Ti₄O₁₂ (structure by analogy)", "solid Ca₃PmTi₄O₁₂ (structure by analogy)"]}}, "ground_state": {"method": "r²SCAN", "program": "our DFT code", "energy_above_hull_meV_per_atom": 0, "magnetic_order": "none"}, "notes_on_the_results": {"notes": ["Aligned by the mean electrostatic potential, HSE06's valence-band top lies 0.68 eV below r²SCAN's, and its conduction-band bottom 0.56 eV above r²SCAN's, whose gap is 3.39 eV with the supercell's settings. These values leave out spin–orbit coupling, which hardly changes the ground state's gap. Unless it is said below, a deep level stays put while those edges move, so its depth changes by that edge's shift.", "It isn't known whether the defect can turn negative.", "At a charge of +1, it has 8 O at 2.38 to 2.47 Å, where Ca had 8 O at 2.39 to 2.52 Å. At a charge of 0 the defect has the localised electron. 86% of its orbital is on one Ti. The Ti's 5 bonds to O, of 1.80 to 2.07 Å, lengthen by between 0.03 and 0.15 Å.", "The following capture's numbers are only for information, and aren't settled, since the energy of one of its two charges isn't. At a charge of 0 the defect can capture a hole from the valence-band top, which frees 3.97 eV. The atoms then move, by 1.6 amu^½ Å in mass-weighted distance, and give 0.92 eV to phonons, so the emission peaks at 3.06 eV. Of that relaxation, 0.28 eV is the correction for the cell's size, mostly for the ions' polarisation beyond it. The motion and its forces are only those within the cell. By the forces that set off that motion, the phonons' mean energy is 74 meV, and so the Huang–Rhys factor is 12. That makes the band 0.61 eV wide at half its height in the cold, and 0.65 eV at 300 K. The two states' parabolas cross 2.6 eV up, which is the classical barrier to capture without light. Any error in HSE06's gap passes into these energies.", "The 4f electrons of Pm are held in the core, so any band edge, level or trapping that they would bring is left out. At a charge of −1 the extra electrons spread widely from each of the search's usual starting structures that settled in PBEsol, whose conduction band lies too low. So four distorted starting structures were relaxed again at a k-point where that band lies 0.08 eV higher. None gave a settled structure with those electrons localised in the gap. A DX centre isn't ruled out.", "An electron traps itself beside it by 0.66 eV, and in the perfect crystal by 0.59 eV, so the defect hardly binds it, and the energy and levels at a charge of 0 aren't counted.", "These numbers aren't settled, and are only for information. With the Fermi level at the valence-band top, the formation energy came out at −0.04 eV at a charge of 0. A localised carrier's energy is from an orbital of the distorted cell without it, and moves with its band edge from r²SCAN to HSE06. Counted from the valence-band top, the runs put the level (+1/0) at 3.97 eV.", "O₂ is taken as no richer than at 1000 K and 1 bar, and all else is at 0 K. With the Fermi level less than 4.01 eV above the valence-band top its energy is below zero, so it would form until it had pushed the Fermi level back."]}, "run_times": {"this_property": ["Our DFT code, r²SCAN single point (44 atoms, 24 k-points): 7 s on 16 vCPUs (AMD EPYC).", "Our DFT code, HSE06 single point with band energies (44 atoms, 12 k-points, bands at 5 k-points): 4.2 min on 16 vCPUs (AMD EPYC).", "Our DFT code, r²SCAN single point with band energies (44 atoms, 48 k-points, bands at 4 k-points): 13 s on 16 vCPUs (AMD EPYC).", "Our DFT code, r²SCAN DFPT Γ-point phonons, permittivity and Born charges with their ground state (44 atoms, 24 k-points, further k-points of its own for the field's response): 12 min on 16 vCPUs (Intel Xeon).", "pydefect, finite-size charge corrections, 18 runs: 2 to 4 s each on 4 vCPUs, summing to 52 s.", "Its runs, timed or not, include those on the perfect crystal, and any on an element, but not those behind its hull of competing phases."]}}